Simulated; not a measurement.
{"formula": "CaFeOS", "space_group": "P6_3mc", "property": "quasiparticle band gap", "method": {"name": "G₀W₀ from r²SCAN, without phonons or spin–orbit coupling, but for the values that name the coupling", "program": "VASP 6.6.1", "known_error": "In our tests on 16 magnetic insulators of 3d metals, G₀W₀ from r²SCAN missed the measured gap, mostly an optical one, by 0.35 eV on average and by 1.1 at worst, and was usually too narrow."}, "notes": ["Whether the gap is direct is judged in the zone of the magnetic cell, which is twice as large as the crystal's primitive cell and folds its bands.", "VASP gives the quasiparticle levels, in the ground state's magnetic order, and our own scripts extrapolate them in k-points and basis and interpolate them between k-points.", "The remaining notes are on the crystal's structure and ground state.", "r²SCAN can choose the wrong magnetic order, or give one to a crystal that really has none.", "r²SCAN puts the magnetic metals Cr, Fe and Co too low in energy beside many of their compounds, so this crystal's energy above the hull may be too high."], "caution": "The crystal's structure or ground state is in some doubt; see the notes after the results.", "structure": {"cell": {"a": 3.753, "c": 11.154}, "sites": [["Ca", "2b", "1/3", "2/3", 0], ["Fe", "2a", 0, 0, 0.2342], ["O", "2a", 0, 0, 0.0678], ["S", "2b", "1/3", "2/3", 0.3164]], "relaxed_in": "r²SCAN", "starting_structure": "a measured one from the Crystallography Open Database"}, "values": {"band_gap_eV": 1.43, "gap_type": "indirect, but nearly direct", "least_direct_gap_eV": 1.5, "numerical_error_eV": 0.09, "band_gap_with_spin_orbit_eV": 1.42, "band_gap_in_r²SCAN_eV": 0.71, "quasiparticle_weight_at_valence_top": 0.65, "quasiparticle_weight_at_conduction_bottom": 0.67}, "measured": ["Measured: band gap 1.43 eV (polar hexagonal layered, CaZnOS type, powder, diffuse reflectance UV-visible spectroscopy)."], "ground_state": {"method": "r²SCAN", "program": "our DFT code", "energy_above_hull_meV_per_atom": 44, "band_gap_eV": 0.67, "magnetic_order": "antiferromagnetic"}, "notes_on_the_results": {"notes": ["By their charge within the atoms' spheres, at the nearest k-points that were calculated, the states at the top are 67% Fe d, and those at the bottom 61% Fe d. In these runs r²SCAN's own gap is 0.71 eV. The electrons' permittivity ε∞, in the RPA on r²SCAN's orbitals, is 5.6 on the finest mesh. The quasiparticles' weights Z are 0.65 at the top and 0.67 at the bottom.", "Convergence: meshes of 4 and 16 k-points, with the screening and the empty bands cut off at 100 eV, put the two edge states 1.56 eV apart. Extrapolating the mesh changes that by 0.00 eV, and extrapolating the basis by −0.14 eV. These steps are numerical, and only their sum is G₀W₀'s gap. The basis's effect was found on a coarse mesh, with cutoffs of up to 320 eV, and carried to these states by a fit on their orbitals. The gap's numerical error is about ±0.09 eV, mostly from the basis.", "With spin–orbit coupling and the spins along c, the gap is 1.42 eV. The shifts are those of like states in self-consistent r²SCAN+U, at the edges' k-points and others near them in energy. That run has a U of 4 eV, starts from the collinear filling of the d orbitals, and tries no other.", "The remaining notes are on the crystal's structure and ground state.", "In its magnetic order, a distortion shifts atoms by up to 0.08 Å, which is averaged out in the structure that is given."]}, "run_times": {"this_property": ["Our DFT code, r²SCAN single point with band energies (16 atoms, 288 k-points, bands at 2 k-points, spin-polarised): 23 s on 16 vCPUs (AMD EPYC)."]}}